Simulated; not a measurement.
{"series": "Defects on Al's site in AlN, at a charge of 0, as scatterers of heat", "what_changes": "the guest", "about": "These values are gathered from the members' own records, and the series may have further members that aren't given here. A pair of members is compared in the methods that have both. The methods disagree on it if two put it in opposite orders, each by more than any stated margin, and it's otherwise too close to tell if one is within that margin. Signs are counted likewise. A percentage is null where the mean size is within the margin. Agreement between methods doesn't show that they're right.", "quantities": [{"quantity": "the thermal resistivity that 1e20 defects per cm³ add at 300 K, in m K/kW", "methods_and_checks": ["Each value is from VASP's force constants in that method, our T-matrix for one defect, and phono3py's Boltzmann equation, with our own sum over the three lowest branches. HSE06 and PBEsol take part of their force constants from r²SCAN, so the three aren't independent. Scattering by free carriers is left out, and for dopants that give them the measured added resistivity is typically four times r²SCAN's. For other impurities r²SCAN's is typically off by a factor of 1.6, either way. Both missed our pass mark of 1.5. Defects nearly always lower the conductivity, so the tally of signs says little here."], "members": [{"member": "Li", "note": "It's rough in r²SCAN and PBEsol, for a reason that its own record gives.", "r²SCAN": 4.49, "PBEsol": 4.8}, {"member": "B", "r²SCAN": 0.968, "HSE06": 0.98, "PBEsol": 1.12}, {"member": "C", "note": "In r²SCAN the guest has moved 0.6 Å off the site of the Al that it replaces, so it isn't a plain substitution.", "r²SCAN": 2.28, "HSE06": 2.29, "PBEsol": 2.6}, {"member": "P", "r²SCAN": 4.54, "HSE06": 4.6, "PBEsol": 5.2}, {"member": "Sc", "r²SCAN": 2.18, "HSE06": 2.16, "PBEsol": 2.29}, {"member": "Ti", "note": "It's rough in PBEsol, for a reason that its own record gives.", "r²SCAN": 3.35, "HSE06": 3.4, "PBEsol": 3.93}, {"member": "V", "r²SCAN": 2.43, "HSE06": 2.31, "PBEsol": 2.85}, {"member": "Cr", "note": "It's rough in HSE06 and PBEsol, for a reason that its own record gives.", "r²SCAN": 4.23, "HSE06": 4.37, "PBEsol": 5.39}, {"member": "Mn", "r²SCAN": 3.71, "HSE06": 3.98, "PBEsol": 4.98}, {"member": "Fe", "r²SCAN": 2.25, "HSE06": 2.16, "PBEsol": 2.53}, {"member": "Co", "r²SCAN": 2.97, "HSE06": 2.93}, {"member": "Ni", "r²SCAN": 2.63, "HSE06": 2.49, "PBEsol": 3.06}, {"member": "Ga", "r²SCAN": 2.64, "HSE06": 2.62, "PBEsol": 2.86}, {"member": "As", "r²SCAN": 5.87, "HSE06": 5.92, "PBEsol": 6.59}, {"member": "Y", "r²SCAN": 4.8, "HSE06": 4.83, "PBEsol": 5.16}, {"member": "Zr", "note": "It's rough in r²SCAN, for a reason that its own record gives.", "r²SCAN": 7.93}, {"member": "Pd", "r²SCAN": 4.8, "HSE06": 4.76, "PBEsol": 5.2}, {"member": "In", "r²SCAN": 4.47, "HSE06": 4.47, "PBEsol": 4.81}, {"member": "Sb", "r²SCAN": 7.16, "HSE06": 7.21, "PBEsol": 7.84}, {"member": "La", "r²SCAN": 6.6, "HSE06": 6.6, "PBEsol": 7.02}, {"member": "Ce", "r²SCAN": 6.41, "HSE06": 6.52, "PBEsol": 6.79}, {"member": "Gd", "r²SCAN": 6.11, "HSE06": 6.12, "PBEsol": 6.53}, {"member": "Er", "r²SCAN": 5.99, "HSE06": 6.04, "PBEsol": 6.41}, {"member": "Ta", "r²SCAN": 6.99, "HSE06": 6.88, "PBEsol": 7.6}, {"member": "Re", "r²SCAN": 7.38, "HSE06": 7.3, "PBEsol": 8.08}, {"member": "Pt", "r²SCAN": 5.3, "HSE06": 5.31, "PBEsol": 5.57}, {"member": "Au", "note": "It's rough in r²SCAN, for a reason that its own record gives.", "r²SCAN": 7.52}, {"member": "Bi", "r²SCAN": 7.56, "HSE06": 7.61, "PBEsol": 7.94}], "agreement": {"all methods": {"on_each_member's_sign": {"agree": 26, "disagree": 0}, "on_each_pair's_order": {"agree": 308, "disagree": 14, "too_close_to_tell": 2}}, "PBEsol against r²SCAN": {"on_each_member's_sign": {"agree": 25, "disagree": 0}, "on_each_pair's_order": {"agree": 285, "disagree": 13, "too_close_to_tell": 2}, "mean_difference": 0.48, "mean_absolute_difference_as_percent_of_the_mean_size": 10.4, "mean_absolute_difference_in_changes_between_members_as_percent_of_their_mean_size": 12.8}, "HSE06 against r²SCAN": {"on_each_member's_sign": {"agree": 25, "disagree": 0}, "on_each_pair's_order": {"agree": 298, "disagree": 0, "too_close_to_tell": 2}, "mean_difference": 0.00968, "mean_absolute_difference_as_percent_of_the_mean_size": 1.4, "mean_absolute_difference_in_changes_between_members_as_percent_of_their_mean_size": 4.2}}}, {"quantity": "the fall in the conductivity, as a mean over directions, at 300 K with 1e20 defects per cm³, in per cent", "methods_and_checks": ["Each value is from VASP's force constants in that method, our T-matrix for one defect, and phono3py's Boltzmann equation, with our own sum over the three lowest branches. HSE06 and PBEsol take part of their force constants from r²SCAN, so the three aren't independent. Scattering by free carriers is left out, and for dopants that give them the measured added resistivity is typically four times r²SCAN's. For other impurities r²SCAN's is typically off by a factor of 1.6, either way. Both missed our pass mark of 1.5. Defects nearly always lower the conductivity, so the tally of signs says little here."], "members": [{"member": "Li", "note": "It's rough in r²SCAN and PBEsol, for a reason that its own record gives.", "r²SCAN": 60.3, "PBEsol": 59.7}, {"member": "B", "r²SCAN": 24.7, "HSE06": 24.7, "PBEsol": 25.7}, {"member": "C", "note": "In r²SCAN the guest has moved 0.6 Å off the site of the Al that it replaces, so it isn't a plain substitution.", "r²SCAN": 43.6, "HSE06": 43.4, "PBEsol": 44.5}, {"member": "P", "r²SCAN": 60.6, "HSE06": 60.6, "PBEsol": 61.6}, {"member": "Sc", "r²SCAN": 42.5, "HSE06": 41.9, "PBEsol": 41.4}, {"member": "Ti", "note": "It's rough in PBEsol, for a reason that its own record gives.", "r²SCAN": 53.2, "HSE06": 53.2, "PBEsol": 54.8}, {"member": "V", "r²SCAN": 45.1, "HSE06": 43.6, "PBEsol": 46.8}, {"member": "Cr", "note": "It's rough in HSE06 and PBEsol, for a reason that its own record gives.", "r²SCAN": 58.9, "HSE06": 59.3, "PBEsol": 62.4}, {"member": "Mn", "r²SCAN": 55.7, "HSE06": 57.1, "PBEsol": 60.6}, {"member": "Fe", "r²SCAN": 43.3, "HSE06": 42.0, "PBEsol": 43.8}, {"member": "Co", "r²SCAN": 50.2, "HSE06": 49.5}, {"member": "Ni", "r²SCAN": 47.2, "HSE06": 45.4, "PBEsol": 48.6}, {"member": "Ga", "r²SCAN": 47.3, "HSE06": 46.7, "PBEsol": 46.8}, {"member": "As", "r²SCAN": 66.6, "HSE06": 66.4, "PBEsol": 67.0}, {"member": "Y", "r²SCAN": 61.9, "HSE06": 61.7, "PBEsol": 61.4}, {"member": "Zr", "note": "It's rough in r²SCAN, for a reason that its own record gives.", "r²SCAN": 72.9}, {"member": "Pd", "r²SCAN": 61.9, "HSE06": 61.4, "PBEsol": 61.6}, {"member": "In", "r²SCAN": 60.2, "HSE06": 59.9, "PBEsol": 59.7}, {"member": "Sb", "r²SCAN": 70.8, "HSE06": 70.7, "PBEsol": 70.7}, {"member": "La", "r²SCAN": 69.1, "HSE06": 68.8, "PBEsol": 68.4}, {"member": "Ce", "r²SCAN": 68.5, "HSE06": 68.6, "PBEsol": 67.7}, {"member": "Gd", "r²SCAN": 67.5, "HSE06": 67.2, "PBEsol": 66.8}, {"member": "Er", "r²SCAN": 67.0, "HSE06": 66.9, "PBEsol": 66.4}, {"member": "Ta", "r²SCAN": 70.3, "HSE06": 69.7, "PBEsol": 70.1}, {"member": "Re", "r²SCAN": 71.5, "HSE06": 70.9, "PBEsol": 71.4}, {"member": "Pt", "r²SCAN": 64.2, "HSE06": 64.0, "PBEsol": 63.2}, {"member": "Au", "note": "It's rough in r²SCAN, for a reason that its own record gives.", "r²SCAN": 71.8}, {"member": "Bi", "r²SCAN": 71.9, "HSE06": 71.8, "PBEsol": 71.0}], "agreement": {"margin": 1.0, "all methods": {"on_each_member's_sign": {"agree": 26, "disagree": 0}, "on_each_pair's_order": {"agree": 290, "disagree": 3, "too_close_to_tell": 31}}, "PBEsol against r²SCAN": {"on_each_member's_sign": {"agree": 25, "disagree": 0}, "on_each_pair's_order": {"agree": 268, "disagree": 2, "too_close_to_tell": 30}, "mean_difference": 0.332, "mean_absolute_difference_as_percent_of_the_mean_size": 1.8, "mean_absolute_difference_in_changes_between_members_as_percent_of_their_mean_size": 11.1}, "HSE06 against r²SCAN": {"on_each_member's_sign": {"agree": 25, "disagree": 0}, "on_each_pair's_order": {"agree": 283, "disagree": 0, "too_close_to_tell": 17}, "mean_difference": -0.332, "mean_absolute_difference_as_percent_of_the_mean_size": 0.8, "mean_absolute_difference_in_changes_between_members_as_percent_of_their_mean_size": 4.7}}}, {"quantity": "the guest's mean stiffness against being moved alone, as a change in per cent from that of the atom that it replaces", "methods_and_checks": ["Each value is from VASP's force constants in that method, our T-matrix for one defect, and phono3py's Boltzmann equation, with our own sum over the three lowest branches. HSE06 and PBEsol take part of their force constants from r²SCAN, so the three aren't independent. Scattering by free carriers is left out, and for dopants that give them the measured added resistivity is typically four times r²SCAN's. For other impurities r²SCAN's is typically off by a factor of 1.6, either way. Both missed our pass mark of 1.5."], "members": [{"member": "Li", "note": "It's rough in r²SCAN and PBEsol, for a reason that its own record gives.", "r²SCAN": -79.0, "PBEsol": -78.0}, {"member": "B", "r²SCAN": -28.0, "HSE06": -23.0, "PBEsol": -22.0}, {"member": "C", "note": "In r²SCAN the guest has moved 0.6 Å off the site of the Al that it replaces, so it isn't a plain substitution.", "r²SCAN": -3.0, "HSE06": 10.0, "PBEsol": 12.0}, {"member": "P", "r²SCAN": -7.0, "HSE06": 1.0, "PBEsol": -7.0}, {"member": "Sc", "r²SCAN": 1.0, "HSE06": 3.0, "PBEsol": 3.0}, {"member": "Ti", "note": "It's rough in PBEsol, for a reason that its own record gives.", "r²SCAN": -19.0, "HSE06": -18.0, "PBEsol": -19.0}, {"member": "V", "r²SCAN": -11.0, "HSE06": -8.0, "PBEsol": -14.0}, {"member": "Cr", "note": "It's rough in HSE06 and PBEsol, for a reason that its own record gives.", "r²SCAN": -15.0, "HSE06": -14.0, "PBEsol": -20.0}, {"member": "Mn", "r²SCAN": -26.0, "HSE06": -25.0, "PBEsol": -28.0}, {"member": "Fe", "r²SCAN": -16.0, "HSE06": -12.0, "PBEsol": -18.0}, {"member": "Co", "r²SCAN": -33.0, "HSE06": -29.0}, {"member": "Ni", "r²SCAN": -31.0, "HSE06": -26.0, "PBEsol": -37.0}, {"member": "Ga", "r²SCAN": -10.0, "HSE06": -9.0, "PBEsol": -11.0}, {"member": "As", "r²SCAN": -20.0, "HSE06": -13.0, "PBEsol": -22.0}, {"member": "Y", "r²SCAN": 4.0, "HSE06": 5.0, "PBEsol": 6.0}, {"member": "Zr", "note": "It's rough in r²SCAN, for a reason that its own record gives.", "r²SCAN": -19.0}, {"member": "Pd", "r²SCAN": -46.0, "HSE06": -43.0, "PBEsol": -48.0}, {"member": "In", "r²SCAN": -7.0, "HSE06": -5.0, "PBEsol": -7.0}, {"member": "Sb", "r²SCAN": -15.0, "HSE06": -9.0, "PBEsol": -17.0}, {"member": "La", "r²SCAN": -10.0, "HSE06": -7.0, "PBEsol": -9.0}, {"member": "Ce", "r²SCAN": -4.0, "HSE06": -1.0, "PBEsol": -2.0}, {"member": "Gd", "r²SCAN": 8.0, "HSE06": 9.0, "PBEsol": 10.0}, {"member": "Er", "r²SCAN": 11.0, "HSE06": 13.0, "PBEsol": 13.0}, {"member": "Ta", "r²SCAN": 14.0, "HSE06": 19.0, "PBEsol": 25.0}, {"member": "Re", "r²SCAN": 30.0, "HSE06": 35.0, "PBEsol": 44.0}, {"member": "Pt", "r²SCAN": -51.0, "HSE06": -46.0, "PBEsol": -53.0}, {"member": "Au", "note": "It's rough in r²SCAN, for a reason that its own record gives.", "r²SCAN": -56.0}, {"member": "Bi", "r²SCAN": -10.0, "HSE06": -9.0, "PBEsol": -10.0}], "agreement": {"margin": 2.0, "all methods": {"on_each_member's_sign": {"agree": 22, "disagree": 1, "too_close_to_tell": 3}, "on_each_pair's_order": {"agree": 289, "disagree": 3, "too_close_to_tell": 32}}, "PBEsol against r²SCAN": {"on_each_member's_sign": {"agree": 22, "disagree": 1, "too_close_to_tell": 2}, "on_each_pair's_order": {"agree": 275, "disagree": 2, "too_close_to_tell": 23}, "mean_difference": 1.24, "mean_absolute_difference_as_percent_of_the_mean_size": 17.9, "mean_absolute_difference_in_changes_between_members_as_percent_of_their_mean_size": 22.0}, "HSE06 against r²SCAN": {"on_each_member's_sign": {"agree": 21, "disagree": 1, "too_close_to_tell": 3}, "on_each_pair's_order": {"agree": 272, "disagree": 2, "too_close_to_tell": 26}, "mean_difference": 3.68, "mean_absolute_difference_as_percent_of_the_mean_size": 21.4, "mean_absolute_difference_in_changes_between_members_as_percent_of_their_mean_size": 14.3}}}]}